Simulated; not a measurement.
{"formula": "RbBH4", "space_group": "F-43m", "property": "relaxed structure and ground state", "method": {"name": "r²SCAN+rVV10", "program": "dft", "in_general": "The crystal is relaxed with density functional theory in a plane-wave PAW code, using r²SCAN+rVV10, with spin. That is r²SCAN, a meta-GGA functional, with the nonlocal rVV10 term for dispersion forces. DFT starts from a learned potential's guess (PET-MAD or PET-OMat) where that lies near the starting structure, and from the starting structure too where the guess goes far. A few collinear magnetic orders are tried wherever a moment survives, and the relaxation keeps the starting symmetry unless such an order lowers it. All this is at 0 K, for perfectly ordered crystals, without zero-point energy, spin–orbit coupling or a Hubbard U.", "caveats": ["At room temperature it is cubic, with its BH₄ ions oriented at random. This is an ordered cubic model, in which they all have the same orientation."]}, "values": {"volume_Å3_per_atom": 13.46, "density_g_per_cm3": 2.06, "formation_energy_eV_per_atom": -0.457, "cohesive_energy_eV_per_atom": 3.2, "band_gap_eV": 6.33, "least_direct_gap_eV": 6.44, "magnetic_order": "none"}, "structure": {"cell": {"a": 6.861}, "sites": [["Rb", "4a", 0, 0, 0], ["B", "4b", 0.5, 0.5, 0.5], ["H", "16e", 0.3969, 0.3969, 0.3969]], "relaxed_in": "r²SCAN+rVV10", "starting_structure": "a calculated one from the Materials Project", "before_relaxation": {"space_group": "F-43m", "cell": {"a": 6.906}, "sites": [["Rb", "4a", 0, 0, 0], ["B", "4b", 0.5, 0.5, 0.5], ["H", "16e", 0.3976, 0.3976, 0.3976]]}}, "notes_on_the_results": {"notes": ["Relaxed RbBH₄: space group F-43m, 6 atoms in the primitive cell, 13.46 Å³ per atom, 2.06 g/cm³", "Neighbours: Rb has 12 H at 2.90 Å. B has 4 H at 1.23 Å. H has 1 B at 1.23 Å and 3 Rb at 2.90 Å.", "Formation energy: −0.457 eV per atom, from bcc Rb (space group Im-3m), α-rhombohedral B (space group R-3m) and H₂ molecules.", "Magnetism: no moments survive from a start with parallel spins.", "Band gap (r²SCAN+rVV10): 6.33 eV, indirect, from Γ to X. The least direct gap is 6.44 eV, at X."]}, "run_times": {"this_calculation": ["The learned potential PET-MAD, first guess at the structure, which DFT may not use (6 atoms): 17 s on 4 vCPUs (Intel Xeon).", "r²SCAN+rVV10 single point, 2 runs (6 atoms): 4 s (5×5×5 k-mesh, spin-polarised) and 5 s (8×8×8 k-mesh) on 4 vCPUs (Intel Xeon).", "r²SCAN+rVV10 relaxation (6 atoms, 5×5×5 k-mesh, 6 steps): 6 s on 4 vCPUs (Intel Xeon).", "r²SCAN+rVV10 single point with band energies, 3 runs (6 atoms, 5×5×5 k-mesh): from 4 s (bands at 6 k-points) to 5 s (bands at 12 k-points) on 4 vCPUs (Intel Xeon), summing to 14 s.", "Together these used 3.1 vCPU-minutes."]}}